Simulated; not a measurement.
{"formula": "SrCaCuSi3", "space_group": "Fmmm", "property": "surface energy and work function", "of": {"face": "(0 1 0)", "terminations": ["CuSi3, with SrCa at 2.26 Å beneath it as cut", "SrCa, with CuSi3 at 2.26 Å beneath it as cut"]}, "method": {"name": "r²SCAN on a slab", "program": "dft", "known_error": "In our r²SCAN tests, work functions were 0.2 eV too low on average and up to 0.7 (37 faces of 16 crystals), and five elements' mean surface energies within 21% of measurement; compounds' are untested."}, "notes": ["The surface stress is rough: in our test on one face of a metal, it went from 0.8 to 1.9 N/m with the mesh and the thickness.", "The cut breaks 17.6 Sr–Si (3.26 to 3.27 Å), 14.1 Ca–Si (3.23 to 3.24 Å), 7.0 Ca–Cu (3.25 Å) and 3.5 Sr–Cu (3.27 Å) bonds per nm², for the two new faces together.", "The slab's two sides differ, so its energy and stress are their means, and any pair of numbers is in the order of the terminations.", "The slab is bare and stoichiometric. A learned potential (PET-OMat) chose its cut and starting positions, from which r²SCAN relaxed it, with its middle held. A reconstruction may have been missed, and no other thickness was tried."], "caution": "Some of these results are doubtful; see the notes after them.", "structure": {"cell": {"a": 8.13, "b": 9.037, "c": 14.002}, "sites": [["Sr", "8h", 0, 0.2467, 0], ["Ca", "8f", 0.25, 0.25, 0.25], ["Cu", "8i", 0, 0, 0.3329], ["Si", "8i", 0, 0, 0.17], ["Si", "16n", 0.2474, 0, 0.4147]], "relaxed_in": "r²SCAN", "starting_structure": "a calculated one from the Open Quantum Materials Database", "slab": {"atoms": 36, "thickness_A": 13.6, "surface_cell": {"a": 8.1, "b": 8.1, "gamma": 119.7}}}, "values": {"mean_surface_energy_J_per_m2": 1.3, "work_function_eV": [4.97, 3.35], "mean_tensile_surface_stress_averaged_over_directions_N_per_m": 0.4, "outer_atoms_move_out_from_slab_middle_A": [{"Cu": -0.11, "Si": -0.01}, {"Sr": 0.05, "Ca": -0.2}]}, "ground_state": {"method": "r²SCAN", "program": "dft", "energy_above_hull_meV_per_atom": 4, "magnetic_order": "none"}, "notes_on_the_results": {"notes": ["Those differ slightly, which adds to the error of any difference between the runs, and can by itself fail a check.", "Another cut of this face gives 1.22 J/m²."]}, "run_times": {"this_property": ["The learned potential PET-OMat, first guess at the structure, which DFT may not use (12 atoms): 8 s on 4 vCPUs (AMD EPYC).", "The learned potential PET-OMat, screening and relaxations of candidate slabs, 3 runs (at most 112 atoms): from 30 s (1 face) to 2.8 min (13 faces) on 16 vCPUs, summing to 4.3 min.", "r²SCAN relaxation in a fixed cell, 6 runs (cell with vacuum): from 29 s (24 atoms, 30 k-points, 6 steps) to 77 s (24 atoms, 30 k-points, 7 steps) on 16 vCPUs, summing to 4.4 min.", "r²SCAN single point, 9 runs: from 19 s (24 atoms, 63 k-points, cell with vacuum) to 85 s (24 atoms, 420 k-points) on 16 vCPUs, summing to 7.6 min.", "r²SCAN single point (36 atoms, 49 k-points, cell with vacuum): 2.4 min on 16 vCPUs (Intel Xeon).", "Together these used 5.0 vCPU-hours.", "These runs were for 6 cuts of its faces together."]}}